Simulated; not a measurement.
{"formula": "CaF", "space_group": "P4/nmm", "property": "orbital make-up of the electronic states", "method": {"name": "r²SCAN+rVV10, with Löwdin's projections of the states", "program": "our DFT code", "known_error": "In our tests on 61 crystals, our DFT code and VASP agreed within 0.05 eV on a centre and 1 point on a share nine times in ten, but another choice of orbitals often changes a share by 10 to 60% of itself, and typically moves a centre by 0.1 eV, or by 0.3 for an early metal's d and 0.7 for a metal's p."}, "notes": ["Our DFT code projects the states on free atoms' orbitals, made orthogonal by Löwdin's method, and our own script averages over energy, so counts and shares are approximate.", "A shell's centre is the mean energy of the middle 80% of its filled states, over all its element's atoms, and its marks are the means around their 10% and 90% points. Its count includes its share of the bonds, so a formally empty shell has one too.", "What a shell has below the lowest energy that is counted, as in the 2s bands of N, O and F, is left out, so its count can be short.", "Energies are from the Fermi level, and states are counted down to −12 eV. A shell may have gaps between its marks, so its centre is a mean and needn't be a level. Weight in a distant band can pull a mark far out, and the centre too.", "Densities of states are of both spins, and are converged to about 5%, except beside narrow peaks and in dips. Those at the Fermi level are averaged over about 0.1 eV, so beside a steep edge they take in its tail.", "The rest of the states lies in shells that aren't named, such as most elements' outer s, or in no orbital, as between the atoms. Most metals' empty p shells aren't projected on, so their neighbours' counts and shares take in part of that weight.", "The empty d shell of Ca is projected on for the shares, and not for the counts.", "The d shell of Ca is wide enough to take in part of the neighbours' states, so its weight at the Fermi level can be too high."], "structure": {"origin_choice": 2, "cell": {"a": 3.872, "c": 5.697}, "sites": [["Ca", "2c", 0.25, 0.25, 0.2256], ["F", "2a", 0.75, 0.25, 0]], "relaxed_in": "r²SCAN+rVV10", "starting_structure": "a calculated one from the Alexandria database"}, "values": {"filled_shells": {"F 2p": {"electrons_per_atom": 5.8, "centre_eV": -8.21, "lower_mark_eV": -8.9, "upper_mark_eV": -7.4}}, "states_at_the_fermi_level_per_eV_per_atom": 0.27, "mean_states_per_eV_per_atom_in_ranges_from_the_fermi_level": {"−1.5 to 0 eV": 0.23, "−0.3 to 0 eV": 0.25, "0 to 0.3 eV": 0.28, "0 to 1.5 eV": 0.4}, "shares_at_the_fermi_level_percent": {"Ca 3d": 63, "F 2p": 2, "the rest": 35}, "states_at_the_fermi_level_per_eV_per_atom_of_its_element": {"Ca 3d": 0.34, "F 2p": 0.008}}, "ground_state": {"method": "r²SCAN+rVV10", "program": "our DFT code", "energy_above_hull_meV_per_atom": 45, "magnetic_order": "none"}, "notes_on_the_results": {"notes": ["Within 1.5 eV of the Fermi level the density of states, per eV and atom and averaged over about 0.1 eV, is highest (0.71) at +1.20 eV. It stays above half of that from +0.63 to +1.38 eV. Within 1.5 eV of the Fermi level it is lowest (0.20) at the lower end of that range."]}, "run_times": {"this_property": ["Our DFT code, r²SCAN+rVV10 single point with density of states, 2 runs (4 atoms, 486 k-points, 3,468-point k-mesh for the density of states): 13 s each on 4 vCPUs (AMD EPYC).", "Of these, the runs added for the analysis of the shells (methods run: r²SCAN+rVV10) used 52 vCPU-seconds.", "Of these, the runs added for the analysis of the Fermi level (methods run: r²SCAN+rVV10) used 52 vCPU-seconds.", "A calculation may also rest on runs that weren't added for it."]}}